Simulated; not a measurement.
{"material": "amorphous Tb₀.₈Si₀.₂O₁.₆ on SiGe", "family": "amorphous insulators on silicon, germanium and other cubic channels", "design": {"channel": "SiGe", "host": "Tb", "guest": "Si", "share": 0.2, "nitrogen": 0}, "what": "one periodic stack of amorphous Tb₀.₈Si₀.₂O₁.₆ and SiGe(001), with two interfaces", "formula": "Tb36Ge44O88Si53", "method": "A stack is periodic, with two abrupt interfaces on SiGe(001), and has no native oxide, interlayer, hydrogen or fixed charge. The insulator has just enough extra anions to take the electrons of the faces' cut bonds. The channel is an unstrained, ordered cell of eight atoms, and not a random alloy. The insulator was melted and quenched between the faces by the learned potential PET-MAD, with every mass set to 25 u, under restraints that keep the channel whole, its back bonds free of anions, the anions apart and the film unpolarised. Then r²SCAN relaxed it for up to about eight steps at one k-point, with the channel's inner planes held, and lined up the two sides by the potentials at their atoms. The insulator's edges are medians over 6 cells of the glass alone, which PET-MAD quenched and r²SCAN relaxed. They are from PBE0 with 1/ε∞ of exact exchange, in one snapshot of PET-MAD's zero-point and 300 K vibrations. The channel's edges are HSE06's at r²SCAN's lattice, with the valence edge raised as spin–orbit coupling raises r²SCAN's. The code is our DFT code, but for the channel's lattice and spin–orbit shift and the glass's ε∞, which are VASP's.", "check_against_measurements": {"summary": "This method failed its check, against internal photoemission from one group on 12 channels and photoemission from seven groups on silicon. Between channels, a change in the insulator's conduction edge over the channel's valence edge was 0.68 eV off (root mean square), where 0.5 was allowed and predicting no change gives 0.70. A change of insulator was 0.69 eV off for electrons, against 0.64, and 0.87 for holes, against 0.92. Without silica, both were about twice as far off as predicting no change. Against internal photoemission, the conduction edges of insulators other than silica lay 0.5 eV too low on silicon, on average, and 0.5 eV too high on germanium. Barriers for holes were 0.7 eV too high on average, and Al₂O₃'s and HfO₂'s on silicon 0.9 to 2.3 eV too high. Nine of the alloy channels weren't compared, SiGe among them. The channel's gap, which the barrier for electrons subtracts, is unchecked, as are the density, the permittivity and the bonds.", "properties": {}}, "known_limit": "Where our DFT code holds a lanthanide's 4f shell in the core, it uses pslibrary's PAW files with an added f projector. That projector was set by agreement with VASP, so a repeat in VASP isn't wholly independent.", "caveats": ["The potential feels no long-range field, and it sets where the ions near the interface end up, and so the interface's dipole. Melting eight pairs again in r²SCAN moved their mean barriers by up to 0.7 eV, and the standard errors leave that out.", "A stack has a gap if r²SCAN gives it over 0.3 eV at its one k-point. The others are averaged in, and the mean is unsound if they are the majority.", "The learned potential treated Tb as Y. DFT has Tb with its 4f shell in the core, so the edges leave out any 4f levels.", "By our own rule, a cell is partly crystallised if its cations' strongest Bragg peak is over half a perfect crystal's. Glassy ones have 0.15 to 0.4 of it, and some lie between.", "The hybrid's gaps of these glasses can miss those of real films by about 2 eV either way. Silica's is 9.9 eV against a measured 8.9 (Afanas'ev and Stesmans, 2000)."], "this_stack": {"electron_barrier_ev": 2.341, "hole_barrier_ev": 2.821, "r2scan_gap_at_one_k_point_ev": 0.473}, "mean_of_all_stacks": {"electron_barrier_ev": 2.383, "hole_barrier_ev": 2.779, "percent_with_a_gap": 90.0}, "partly_crystallised": false, "strongest_bragg_peak_of_the_cations": 0.187, "mean_atom_of_the_channel_faces": {"bonds_to_insulator_anions": 2.0, "bonds_to_insulator_cations": 0.0, "bonds_along_the_face": 0.0, "share_with_under_four_bonds": 0.062}, "largest_force_left_ev_angstrom": 0.163, "quench_ps": 13.8, "structure_from_learned_potential": {"lattice_angstrom": [[11.106, 0.0, 0.0], [0.0, 11.106, 0.0], [0.0, 0.0, 31.411]], "sites_fractional": [["Si", 0.015, 0.0263, 0.441], ["Ge", 0.2423, 0.2229, 0.4429], ["Si", 0.0699, 0.5082, 0.4634], ["Ge", 0.2344, 0.7507, 0.4518], ["Si", 0.5072, 0.0194, 0.4494], ["Ge", 0.7167, 0.2411, 0.442], ["Si", 0.5309, 0.5097, 0.4415], ["Ge", 0.746, 0.7145, 0.4382], ["Si", 0.1198, 0.3789, 0.4026], ["Ge", 0.3837, 0.1154, 0.3967], ["Si", 0.1217, 0.8754, 0.399], ["Ge", 0.3737, 0.6252, 0.4033], ["Si", 0.6189, 0.3765, 0.3928], ["Ge", 0.8736, 0.1313, 0.3991], ["Si", 0.6195, 0.8748, 0.4041], ["Ge", 0.8978, 0.6002, 0.3984], ["Si", 0.0018, 0.2551, 0.3552], ["Ge", 0.2458, 0.9975, 0.3538], ["Si", 0.0008, 0.7477, 0.3547], ["Ge", 0.2479, 0.4996, 0.3564], ["Si", 0.4985, 0.2477, 0.3524], ["Ge", 0.7442, 0.9983, 0.3564], ["Si", 0.4998, 0.7507, 0.357], ["Ge", 0.7513, 0.5016, 0.3524], ["Si", 0.1223, 0.125, 0.3094], ["Ge", 0.3778, 0.375, 0.3094], ["Si", 0.1223, 0.625, 0.3094], ["Ge", 0.3778, 0.875, 0.3094], ["Si", 0.6223, 0.125, 0.3094], ["Ge", 0.8778, 0.375, 0.3094], ["Si", 0.6223, 0.625, 0.3094], ["Ge", 0.8778, 0.875, 0.3094], ["Si", 0.0027, 0.0, 0.2652], ["Ge", 0.2472, 0.25, 0.2652], ["Si", 0.0027, 0.5, 0.2652], ["Ge", 0.2472, 0.75, 0.2652], ["Si", 0.5027, 0.0, 0.2652], ["Ge", 0.7472, 0.25, 0.2652], ["Si", 0.5027, 0.5, 0.2652], ["Ge", 0.7472, 0.75, 0.2652], ["Si", 0.1223, 0.375, 0.221], ["Ge", 0.3778, 0.125, 0.221], ["Si", 0.1223, 0.875, 0.221], ["Ge", 0.3778, 0.625, 0.221], ["Si", 0.6223, 0.375, 0.221], ["Ge", 0.8778, 0.125, 0.221], ["Si", 0.6223, 0.875, 0.221], ["Ge", 0.8778, 0.625, 0.221], ["Si", 0.0027, 0.25, 0.1768], ["Ge", 0.2472, 0.0, 0.1768], ["Si", 0.0027, 0.75, 0.1768], ["Ge", 0.2472, 0.5, 0.1768], ["Si", 0.5027, 0.25, 0.1768], ["Ge", 0.7472, 0.0, 0.1768], ["Si", 0.5027, 0.75, 0.1768], ["Ge", 0.7472, 0.5, 0.1768], ["Si", 0.1223, 0.125, 0.1326], ["Ge", 0.3778, 0.375, 0.1326], ["Si", 0.1223, 0.625, 0.1326], ["Ge", 0.3778, 0.875, 0.1326], ["Si", 0.6223, 0.125, 0.1326], ["Ge", 0.8778, 0.375, 0.1326], ["Si", 0.6223, 0.625, 0.1326], ["Ge", 0.8778, 0.875, 0.1326], ["Si", 0.999, 0.0032, 0.087], ["Ge", 0.2511, 0.2449, 0.0884], ["Si", 0.006, 0.4994, 0.0871], ["Ge", 0.245, 0.75, 0.0851], ["Si", 0.5013, 0.9999, 0.0875], ["Ge", 0.7532, 0.2477, 0.089], ["Si", 0.4999, 0.5026, 0.0877], ["Ge", 0.7497, 0.7524, 0.0883], ["Si", 0.1291, 0.3695, 0.0446], ["Ge", 0.3794, 0.1234, 0.0418], ["Si", 0.1132, 0.8766, 0.0415], ["Ge", 0.3754, 0.6228, 0.0396], ["Si", 0.6324, 0.3789, 0.0482], ["Ge", 0.8806, 0.134, 0.0408], ["Si", 0.6289, 0.8839, 0.0439], ["Ge", 0.8909, 0.6381, 0.0443], ["Si", 0.0202, 0.2471, 0.9977], ["Ge", 0.2189, 0.0199, 0.9971], ["Si", 0.9692, 0.7843, 0.9945], ["Ge", 0.2334, 0.4951, 0.9937], ["Si", 0.5236, 0.2477, 0.0058], ["Ge", 0.7563, 0.0056, 0.9922], ["Si", 0.5261, 0.7399, 0.0041], ["Ge", 0.7441, 0.5267, 0.0044], ["Tb", 0.7903, 0.8783, 0.8795], ["O", 0.8152, 0.7488, 0.4872], ["O", 0.9645, 0.2996, 0.9544], ["O", 0.4109, 0.244, 0.911], ["Tb", 0.6403, 0.5395, 0.7319], ["Si", 0.8178, 0.5692, 0.8338], ["Si", 0.422, 0.7226, 0.7732], ["O", 0.4832, 0.4301, 0.4813], ["O", 0.1556, 0.0271, 0.7549], ["Tb", 0.111, 0.3077, 0.5305], ["O", 0.9081, 0.8025, 0.5693], ["O", 0.8717, 0.2011, 0.8585], ["O", 0.1943, 0.7076, 0.5839], ["O", 0.6569, 0.4907, 0.663], ["O", 0.1174, 0.1212, 0.4582], ["O", 0.0797, 0.6576, 0.4619], ["O", 0.9888, 0.4162, 0.5919], ["Tb", 0.7459, 0.8189, 0.7619], ["Tb", 0.0411, 0.2422, 0.6321], ["Tb", 0.3351, 0.299, 0.7974], ["O", 0.137, 0.6341, 0.8767], ["O", 0.6131, 0.9971, 0.7649], ["O", 0.2157, 0.9324, 0.851], ["O", 0.9422, 0.9696, 0.4798], ["O", 0.3844, 0.1278, 0.8279], ["O", 0.3572, 0.363, 0.7302], ["O", 0.101, 0.5616, 0.9766], ["O", 0.7624, 0.0307, 0.934], ["O", 0.4571, 0.9672, 0.8968], ["Si", 0.6123, 0.385, 0.8234], ["O", 0.2893, 0.1648, 0.6776], ["O", 0.032, 0.1642, 0.7], ["O", 0.1151, 0.1867, 0.8741], ["O", 0.9829, 0.9386, 0.8848], ["Tb", 0.0303, 0.2993, 0.8279], ["O", 0.6515, 0.0099, 0.8524], ["O", 0.7, 0.4846, 0.8508], ["O", 0.5986, 0.132, 0.4637], ["O", 0.8592, 0.8773, 0.9889], ["O", 0.426, 0.6695, 0.5605], ["Si", 0.5706, 0.0696, 0.7217], ["O", 0.3674, 0.8544, 0.7586], ["O", 0.6067, 0.7789, 0.9013], ["O", 0.2036, 0.408, 0.6534], ["O", 0.6014, 0.1704, 0.9728], ["Tb", 0.5476, 0.2599, 0.5288], ["O", 0.3233, 0.657, 0.8052], ["O", 0.2751, 0.4391, 0.9385], ["O", 0.1988, 0.4658, 0.4828], ["O", 0.1315, 0.9253, 0.5464], ["Tb", 0.115, 0.5413, 0.6131], ["O", 0.488, 0.4769, 0.9111], ["O", 0.2358, 0.967, 0.9442], ["O", 0.9724, 0.453, 0.4963], ["Tb", 0.2811, 0.0925, 0.8861], ["O", 0.6848, 0.1539, 0.7108], ["O", 0.4756, 0.2973, 0.6625], ["O", 0.1599, 0.8709, 0.6746], ["O", 0.9397, 0.2223, 0.5477], ["Tb", 0.0668, 0.8694, 0.6094], ["O", 0.7083, 0.0694, 0.6312], ["O", 0.4454, 0.1359, 0.5744], ["Tb", 0.7247, 0.7645, 0.5489], ["O", 0.4676, 0.823, 0.9666], ["Tb", 0.6534, 0.5883, 0.9122], ["Tb", 0.5926, 0.1338, 0.9019], ["Si", 0.3898, 0.2477, 0.7003], ["Si", 0.0772, 0.1502, 0.7479], ["O", 0.2298, 0.4314, 0.5675], ["O", 0.9443, 0.4924, 0.8335], ["O", 0.8788, 0.8991, 0.7175], ["Tb", 0.7607, 0.1206, 0.8078], ["Tb", 0.4727, 0.9552, 0.8173], ["O", 0.4458, 0.3575, 0.9838], ["Tb", 0.333, 0.5551, 0.8664], ["Tb", 0.2972, 0.5327, 0.6985], ["O", 0.4209, 0.9808, 0.4875], ["O", 0.4542, 0.1573, 0.7367], ["O", 0.1867, 0.1852, 0.5814], ["O", 0.8602, 0.2606, 0.6525], ["O", 0.8369, 0.9246, 0.813], ["O", 0.7807, 0.6319, 0.7902], ["O", 0.4548, 0.6254, 0.7351], ["Tb", 0.7933, 0.6508, 0.6436], ["Tb", 0.0447, 0.9492, 0.8125], ["O", 0.2099, 0.4257, 0.8306], ["O", 0.6659, 0.3847, 0.7757], ["Tb", 0.8204, 0.0817, 0.5719], ["Si", 0.4723, 0.8293, 0.9144], ["Tb", 0.9602, 0.126, 0.9121], ["O", 0.6745, 0.9506, 0.5547], ["O", 0.7476, 0.6845, 0.7091], ["Tb", 0.5576, 0.9549, 0.6116], ["O", 0.4722, 0.4299, 0.8248], ["O", 0.6213, 0.6372, 0.9843], ["Tb", 0.0086, 0.8103, 0.5091], ["O", 0.0018, 0.7477, 0.9457], ["O", 0.3643, 0.8761, 0.5996], ["Tb", 0.8564, 0.067, 0.681], ["O", 0.472, 0.4072, 0.5707], ["O", 0.8001, 0.5154, 0.9509], ["O", 0.1462, 0.6011, 0.7311], ["O", 0.1063, 0.1338, 0.9802], ["Tb", 0.2925, 0.0389, 0.5412], ["O", 0.9637, 0.0394, 0.6215], ["O", 0.6383, 0.7583, 0.6162], ["O", 0.5475, 0.7624, 0.7969], ["Tb", 0.8326, 0.395, 0.5465], ["Tb", 0.1214, 0.6055, 0.8012], ["Tb", 0.0346, 0.7674, 0.7124], ["O", 0.7244, 0.3141, 0.4912], ["Tb", 0.5481, 0.5634, 0.6069], ["Tb", 0.3491, 0.5159, 0.5239], ["O", 0.7315, 0.5641, 0.5759], ["Tb", 0.1607, 0.8194, 0.9027], ["O", 0.629, 0.254, 0.8453], ["O", 0.0411, 0.7735, 0.7847], ["O", 0.9606, 0.1373, 0.7815], ["Tb", 0.9935, 0.5601, 0.921], ["Tb", 0.6748, 0.2738, 0.645], ["O", 0.2893, 0.2277, 0.4979], ["O", 0.1475, 0.2619, 0.7707], ["Si", 0.4075, 0.373, 0.9343], ["O", 0.6958, 0.264, 0.5746], ["O", 0.989, 0.6829, 0.6486], ["O", 0.3661, 0.7414, 0.8974], ["O", 0.5086, 0.9863, 0.6854], ["Si", 0.3353, 0.7322, 0.5963], ["O", 0.3621, 0.6419, 0.6383], ["O", 0.8258, 0.661, 0.8755], ["Tb", 0.2956, 0.9729, 0.7057], ["O", 0.6278, 0.6113, 0.4581], ["Tb", 0.3343, 0.2918, 0.6076]]}, "structure_after_r2scan": {"lattice_angstrom": [[11.106, 0.0, 0.0], [0.0, 11.106, 0.0], [0.0, 0.0, 31.411]], "sites_fractional": [["Si", 0.0151, 0.0236, 0.441], ["Ge", 0.241, 0.2218, 0.4444], ["Si", 0.0717, 0.5066, 0.4639], ["Ge", 0.2344, 0.7478, 0.4524], ["Si", 0.5078, 0.0208, 0.4491], ["Ge", 0.7181, 0.2412, 0.4417], ["Si", 0.5273, 0.5078, 0.4411], ["Ge", 0.742, 0.7131, 0.4402], ["Si", 0.1176, 0.3797, 0.4011], ["Ge", 0.3821, 0.1176, 0.3958], ["Si", 0.1231, 0.8746, 0.3999], ["Ge", 0.3714, 0.6254, 0.4037], ["Si", 0.6183, 0.3749, 0.3934], ["Ge", 0.8733, 0.1301, 0.3997], ["Si", 0.6189, 0.8742, 0.4029], ["Ge", 0.8898, 0.6093, 0.3961], ["Si", 0.9999, 0.2534, 0.3552], ["Ge", 0.2443, 0.9965, 0.3539], ["Si", 0.005, 0.7504, 0.3545], ["Ge", 0.2486, 0.4994, 0.356], ["Si", 0.499, 0.2483, 0.3521], ["Ge", 0.7447, 0.9983, 0.3561], ["Si", 0.4986, 0.7483, 0.357], ["Ge", 0.75, 0.4978, 0.3523], ["Si", 0.1223, 0.125, 0.3094], ["Ge", 0.3778, 0.375, 0.3094], ["Si", 0.1223, 0.625, 0.3094], ["Ge", 0.3778, 0.875, 0.3094], ["Si", 0.6223, 0.125, 0.3094], ["Ge", 0.8778, 0.375, 0.3094], ["Si", 0.6223, 0.625, 0.3094], ["Ge", 0.8778, 0.875, 0.3094], ["Si", 0.0027, 0.0, 0.2652], ["Ge", 0.2472, 0.25, 0.2652], ["Si", 0.0027, 0.5, 0.2652], ["Ge", 0.2472, 0.75, 0.2652], ["Si", 0.5027, 0.0, 0.2652], ["Ge", 0.7472, 0.25, 0.2652], ["Si", 0.5027, 0.5, 0.2652], ["Ge", 0.7472, 0.75, 0.2652], ["Si", 0.1223, 0.375, 0.221], ["Ge", 0.3778, 0.125, 0.221], ["Si", 0.1223, 0.875, 0.221], ["Ge", 0.3778, 0.625, 0.221], ["Si", 0.6223, 0.375, 0.221], ["Ge", 0.8778, 0.125, 0.221], ["Si", 0.6223, 0.875, 0.221], ["Ge", 0.8778, 0.625, 0.221], ["Si", 0.0027, 0.25, 0.1768], ["Ge", 0.2472, 0.0, 0.1768], ["Si", 0.0027, 0.75, 0.1768], ["Ge", 0.2472, 0.5, 0.1768], ["Si", 0.5027, 0.25, 0.1768], ["Ge", 0.7472, 0.0, 0.1768], ["Si", 0.5027, 0.75, 0.1768], ["Ge", 0.7472, 0.5, 0.1768], ["Si", 0.1223, 0.125, 0.1326], ["Ge", 0.3778, 0.375, 0.1326], ["Si", 0.1223, 0.625, 0.1326], ["Ge", 0.3778, 0.875, 0.1326], ["Si", 0.6223, 0.125, 0.1326], ["Ge", 0.8778, 0.375, 0.1326], ["Si", 0.6223, 0.625, 0.1326], ["Ge", 0.8778, 0.875, 0.1326], ["Si", 0.9977, 0.0033, 0.0866], ["Ge", 0.2518, 0.2442, 0.0888], ["Si", 0.0061, 0.4996, 0.0876], ["Ge", 0.2449, 0.7489, 0.0855], ["Si", 0.5, 1.0, 0.0878], ["Ge", 0.7541, 0.2473, 0.0895], ["Si", 0.4993, 0.5018, 0.0882], ["Ge", 0.7496, 0.7528, 0.0889], ["Si", 0.1292, 0.3694, 0.0456], ["Ge", 0.3776, 0.1215, 0.0415], ["Si", 0.1112, 0.8736, 0.0415], ["Ge", 0.3751, 0.6211, 0.04], ["Si", 0.6314, 0.3767, 0.0493], ["Ge", 0.8803, 0.1357, 0.0398], ["Si", 0.6276, 0.8828, 0.0446], ["Ge", 0.8886, 0.6352, 0.0448], ["Si", 0.023, 0.2503, 0.9975], ["Ge", 0.2162, 0.018, 0.9984], ["Si", 0.9659, 0.7801, 0.9951], ["Ge", 0.2338, 0.4934, 0.9953], ["Si", 0.5248, 0.2441, 0.0073], ["Ge", 0.7551, 0.0031, 0.9938], ["Si", 0.5257, 0.7376, 0.0057], ["Ge", 0.7411, 0.5238, 0.0059], ["Tb", 0.7908, 0.8725, 0.8818], ["O", 0.8137, 0.746, 0.4882], ["O", 0.974, 0.3071, 0.9535], ["O", 0.4088, 0.2391, 0.9127], ["Tb", 0.6455, 0.5353, 0.7338], ["Si", 0.8164, 0.5623, 0.835], ["Si", 0.4232, 0.7157, 0.7737], ["O", 0.4827, 0.4268, 0.4812], ["O", 0.1554, 0.02, 0.7557], ["Tb", 0.1117, 0.3081, 0.5322], ["O", 0.9069, 0.8019, 0.5701], ["O", 0.8697, 0.1956, 0.8598], ["O", 0.1967, 0.704, 0.5814], ["O", 0.6621, 0.4892, 0.6644], ["O", 0.1182, 0.1193, 0.4573], ["O", 0.0762, 0.6546, 0.4604], ["O", 0.9959, 0.4134, 0.5905], ["Tb", 0.7477, 0.8145, 0.7638], ["Tb", 0.0462, 0.2409, 0.6342], ["Tb", 0.3367, 0.2923, 0.7988], ["O", 0.1359, 0.6265, 0.8779], ["O", 0.6115, 0.9926, 0.7664], ["O", 0.2155, 0.9249, 0.8528], ["O", 0.9444, 0.9672, 0.4805], ["O", 0.3841, 0.1198, 0.8295], ["O", 0.352, 0.3593, 0.7318], ["O", 0.1076, 0.5686, 0.9771], ["O", 0.7615, 0.026, 0.9356], ["O", 0.4558, 0.9616, 0.8986], ["Si", 0.6131, 0.3786, 0.8244], ["O", 0.2926, 0.1622, 0.6779], ["O", 0.0358, 0.1609, 0.7012], ["O", 0.1126, 0.1799, 0.8746], ["O", 0.9842, 0.9349, 0.8871], ["Tb", 0.0294, 0.2942, 0.8284], ["O", 0.6502, 0.0026, 0.8536], ["O", 0.7007, 0.4764, 0.8522], ["O", 0.6007, 0.1313, 0.4622], ["O", 0.8555, 0.8729, 0.9904], ["O", 0.432, 0.6709, 0.5617], ["Si", 0.5709, 0.0671, 0.7235], ["O", 0.3688, 0.8473, 0.759], ["O", 0.6055, 0.7748, 0.9028], ["O", 0.2031, 0.4029, 0.6542], ["O", 0.6027, 0.1634, 0.975], ["Tb", 0.5497, 0.2565, 0.5292], ["O", 0.3229, 0.6497, 0.8049], ["O", 0.2752, 0.4344, 0.9408], ["O", 0.2003, 0.4664, 0.4834], ["O", 0.1308, 0.9243, 0.5472], ["Tb", 0.1192, 0.5405, 0.614], ["O", 0.4863, 0.4712, 0.9113], ["O", 0.2335, 0.9624, 0.946], ["O", 0.9719, 0.451, 0.4954], ["Tb", 0.2791, 0.0869, 0.888], ["O", 0.6857, 0.1503, 0.7124], ["O", 0.4759, 0.3018, 0.6647], ["O", 0.1617, 0.8668, 0.6753], ["O", 0.9396, 0.2207, 0.5474], ["Tb", 0.0676, 0.8675, 0.6104], ["O", 0.7109, 0.0687, 0.6324], ["O", 0.4483, 0.1339, 0.5762], ["Tb", 0.7224, 0.7634, 0.5505], ["O", 0.4655, 0.8178, 0.9679], ["Tb", 0.6515, 0.5834, 0.9133], ["Tb", 0.5907, 0.1276, 0.9032], ["Si", 0.39, 0.2468, 0.7016], ["Si", 0.0783, 0.144, 0.7492], ["O", 0.2356, 0.4301, 0.5685], ["O", 0.9436, 0.4872, 0.8343], ["O", 0.8798, 0.8988, 0.7198], ["Tb", 0.7582, 0.1165, 0.8084], ["Tb", 0.4716, 0.9459, 0.8197], ["O", 0.451, 0.3542, 0.9842], ["Tb", 0.3318, 0.5499, 0.867], ["Tb", 0.2972, 0.5297, 0.6998], ["O", 0.425, 0.9836, 0.4881], ["O", 0.456, 0.1573, 0.7379], ["O", 0.1892, 0.1825, 0.582], ["O", 0.8629, 0.2622, 0.6538], ["O", 0.8371, 0.9214, 0.8154], ["O", 0.7787, 0.6236, 0.7912], ["O", 0.4581, 0.6202, 0.7353], ["Tb", 0.7962, 0.6481, 0.6443], ["Tb", 0.0438, 0.9457, 0.8144], ["O", 0.2096, 0.4183, 0.832], ["O", 0.6698, 0.3764, 0.7772], ["Tb", 0.8229, 0.0789, 0.5728], ["Si", 0.4709, 0.8236, 0.9159], ["Tb", 0.9582, 0.123, 0.9137], ["O", 0.6732, 0.9504, 0.5555], ["O", 0.7578, 0.68, 0.7106], ["Tb", 0.5575, 0.9547, 0.6129], ["O", 0.4741, 0.4259, 0.825], ["O", 0.6207, 0.6348, 0.9859], ["Tb", 0.0102, 0.807, 0.5098], ["O", 0.9913, 0.7404, 0.946], ["O", 0.3611, 0.8751, 0.6002], ["Tb", 0.8586, 0.0666, 0.6829], ["O", 0.4758, 0.4058, 0.5707], ["O", 0.797, 0.5087, 0.9526], ["O", 0.1444, 0.598, 0.7319], ["O", 0.1074, 0.135, 0.9808], ["Tb", 0.2935, 0.0365, 0.5427], ["O", 0.9659, 0.0385, 0.6229], ["O", 0.6393, 0.758, 0.6182], ["O", 0.5479, 0.7543, 0.7981], ["Tb", 0.8334, 0.3932, 0.5469], ["Tb", 0.1184, 0.6004, 0.8023], ["Tb", 0.0338, 0.7651, 0.7134], ["O", 0.7262, 0.3106, 0.4915], ["Tb", 0.5501, 0.5606, 0.6091], ["Tb", 0.3529, 0.5173, 0.5246], ["O", 0.7314, 0.5619, 0.5775], ["Tb", 0.1567, 0.8127, 0.9048], ["O", 0.6268, 0.2475, 0.8465], ["O", 0.0361, 0.7689, 0.7865], ["O", 0.9599, 0.1325, 0.7819], ["Tb", 0.9924, 0.5483, 0.9228], ["Tb", 0.6762, 0.2715, 0.6457], ["O", 0.2887, 0.2248, 0.4987], ["O", 0.149, 0.2542, 0.7722], ["Si", 0.407, 0.3687, 0.9356], ["O", 0.6984, 0.2599, 0.5751], ["O", 0.9931, 0.6829, 0.6484], ["O", 0.3652, 0.7365, 0.8982], ["O", 0.5098, 0.9851, 0.6866], ["Si", 0.3357, 0.7306, 0.5962], ["O", 0.3575, 0.6398, 0.6384], ["O", 0.8244, 0.6545, 0.8764], ["Tb", 0.2974, 0.969, 0.7065], ["O", 0.6253, 0.6091, 0.458], ["Tb", 0.3377, 0.2901, 0.6086]]}, "definitions": "The barrier for holes is the channel's valence edge less the insulator's, and that for electrons is the insulator's conduction edge less the channel's. By our own rule, the glass's valence edge passes over one filled level for every 20 anions, which in oxides usually puts it 0.2 to 0.7 eV under the highest, and with nitrogen can put it further. Its conduction edge passes over up to as many empty levels that are spread over fewer than ten atoms.", "run_times": ["r²SCAN and HSE06 on the channel's crystal in our DFT code (8 atoms): 40 s on 16 vCPUs (AMD EPYC).", "melt, quench and vibrations of the glass with PET-MAD, 6 runs (104 atoms): 1,886 to 2,023 s each on 4 vCPUs (AMD EPYC).", "r²SCAN relaxation of the glass in our DFT code, 6 runs (104 atoms): 145 to 637 s each on 16 vCPUs (AMD EPYC, Intel Xeon).", "levels of the glass in our DFT code, once with HSE06 and twice with dielectric-dependent PBE0, 6 runs (104 atoms): 287 to 531 s each on 16 vCPUs (Intel Xeon).", "melt and quench of the insulator on the channel with PET-MAD, 10 runs (221 atoms): 1,000 to 1,328 s each on 16 vCPUs (AMD EPYC).", "r²SCAN relaxation of the stack in our DFT code, 10 runs (221 atoms): 140 to 437 s each on 16 vCPUs (AMD EPYC, Intel Xeon)."]}